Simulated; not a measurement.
{"formula": "Ta2Be3Al", "space_group": "P6_3/mmc", "property": "plasma frequency and Fermi velocity", "method": {"name": "r²SCAN", "program": "The DFT code and BoltzTraP2 26.3.1", "known_error": "In our tests on 28 metals, its plasma frequencies missed the measured ones by 13% in the median and were mostly too high, most of all in the magnets Fe and FeSn, at 1.7 and 2.6 times the measured."}, "notes": ["BoltzTraP2 interpolated the bands from 1820 irreducible k-points. The sums over the Fermi surface are at 300 K, without spin–orbit coupling. The plasma frequency is Drude's, unscreened. All electrons are taken to have one mean free path λ, which isn't calculated. Correlations that make electrons heavier are left out."], "structure": {"cell": {"a": 4.752, "c": 7.665}, "sites": [["Ta", "4f", "1/3", "2/3", 0.066], ["Be", "6h", 0.8202, 0.6404, 0.25], ["Al", "2a", 0, 0, 0]], "relaxed_in": "r²SCAN", "starting_structure": "a calculated one from the Alexandria database"}, "values": {"plasma_frequency_eV": 3.22, "rms_fermi_velocity_1e5_m_per_s": 2.95, "resistivity_times_mean_free_path_1e-16_ohm_m2": 15.9, "lowest_plasma_frequency_eV": 2.55, "highest_plasma_frequency_eV": 4.25, "resistivity_times_mean_free_path_along_best_axis_1e-16_ohm_m2": 10.3, "resistivity_times_mean_free_path_along_worst_axis_1e-16_ohm_m2": 22.0}, "ground_state": {"method": "r²SCAN", "program": "dft", "energy_above_hull_meV_per_atom": 0, "magnetic_order": "none"}, "notes_on_the_results": {"notes": ["The plasma frequency is 2.55 eV in the ab plane and 4.25 along c, with a root mean square of 3.22. On their own k-mesh, these sums have 0.57 states per eV and atom at the Fermi level.", "The resistivity times λ is 22.0 × 10⁻¹⁶ Ω m² in the ab plane and 10.3 along c, with a harmonic mean of 15.9."]}, "run_times": {"this_property": ["r²SCAN single point with band energies (12 atoms, 320 k-points, bands at 56 k-points): 20 s on 4 vCPUs (Intel Xeon).", "r²SCAN single point with band energies, 8 runs (12 atoms, 320 k-points): from 5 s (bands at 320 k-points) to 22 s (bands at 1,820 k-points) on 16 vCPUs, summing to 86 s.", "BoltzTraP2, band interpolation and Boltzmann transport, 5 runs (12 atoms, 6 bands): from 5 s (56 irreducible k-points) to 30 s (1,820 irreducible k-points) on 4 vCPUs (AMD EPYC), summing to 55 s.", "Together these used 28 vCPU-minutes."]}}